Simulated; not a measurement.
{"formula": "RuIn3", "space_group": "P4_2/mnm", "property": "cell", "units": {"volume": "Å³ per atom", "a": "Å", "c": "Å"}, "notes": ["A calculated cell leaves out zero-point and thermal expansion, unless its method names them.", "The starting structure is a calculated one from the Materials Project, with 16 atoms in the primitive cell.", "A method without structure_from relaxed the crystal itself. Its time sums all of its runs on this crystal, with any search of magnetic orders. A method with structure_from starts from that ground state, whose runs its time leaves out, and so does one with relaxed_again_from, which then relaxes the crystal by its own method. Runs on elements and free atoms, which many crystals share, are mostly left out too. Machines differ, so like runs' times can differ severalfold. K-points are counted before symmetry."], "calculated": {"the local density approximation": [{"method": "LDA", "program": "our DFT code", "values": {"volume": 21.44, "a": 6.915, "c": 7.172}, "vCPU_hours": 0.16, "longest_run": "Our DFT code, LDA single point with band energies (16 atoms, 108 k-points, bands at 60 k-points): 17 s on 16 vCPUs (AMD EPYC)"}], "GGAs": [{"method": "AM05", "program": "VASP 6.6.1", "values": {"volume": 22.0, "a": 6.976, "c": 7.231}}, {"method": "BLYP", "program": "our DFT code", "values": {"volume": 24.66, "a": 7.217, "c": 7.576}, "vCPU_hours": 0.11, "longest_run": "Our DFT code, BLYP relaxation (16 atoms, 48 k-points, 6 steps): 16 s on 4 vCPUs (AMD EPYC)"}, {"method": "PBE", "program": "VASP 6.6.1", "values": {"volume": 23.09, "a": 7.085, "c": 7.361}}, {"method": "PBE", "program": "our DFT code", "values": {"volume": 23.12, "a": 7.088, "c": 7.363}, "vCPU_hours": 0.11, "longest_run": "Our DFT code, PBE single point with band energies (16 atoms, 54 k-points, bands at 60 k-points): 16 s on 4 vCPUs (AMD EPYC)"}, {"method": "PBEsol", "program": "our DFT code", "values": {"volume": 22.05, "a": 6.983, "c": 7.234}, "vCPU_hours": 0.16, "longest_run": "Our DFT code, PBEsol single point with band energies (16 atoms, 108 k-points, bands at 60 k-points): 16 s on 16 vCPUs (Intel Xeon)"}, {"method": "PBEsol", "program": "VASP 6.6.1", "values": {"volume": 22.03, "a": 6.979, "c": 7.236}}, {"method": "revPBE", "program": "our DFT code", "values": {"volume": 23.58, "a": 7.132, "c": 7.417}, "vCPU_hours": 0.11, "longest_run": "Our DFT code, revPBE relaxation (16 atoms, 48 k-points, 5 steps): 16 s on 4 vCPUs (AMD EPYC)"}, {"method": "RPBE", "program": "our DFT code", "values": {"volume": 23.76, "a": 7.15, "c": 7.438}, "vCPU_hours": 0.11, "longest_run": "Our DFT code, RPBE single point with band energies (16 atoms, 54 k-points, bands at 44 k-points): 19 s on 4 vCPUs (AMD EPYC)"}], "GGAs with dispersion forces": [{"method": "BEEF-vdW", "program": "VASP 6.6.1", "values": {"volume": 23.58, "a": 7.138, "c": 7.403}}, {"method": "optB86b-vdW", "program": "VASP 6.6.1", "values": {"volume": 22.52, "a": 7.032, "c": 7.287}}, {"method": "optB88-vdW", "program": "VASP 6.6.1", "values": {"volume": 23.03, "a": 7.079, "c": 7.352}}, {"method": "PBE+D3", "program": "our DFT code", "values": {"volume": 22.38, "a": 7.025, "c": 7.254}, "vCPU_hours": 0.17, "longest_run": "Our DFT code, PBE+D3 single point with band energies (16 atoms, 108 k-points, bands at 60 k-points): 16 s on 16 vCPUs (AMD EPYC)"}, {"method": "rev-vdW-DF2", "program": "VASP 6.6.1", "values": {"volume": 22.63, "a": 7.041, "c": 7.302}}, {"method": "revPBE+D3", "program": "our DFT code", "values": {"volume": 22.17, "a": 7.014, "c": 7.21}, "vCPU_hours": 0.17, "longest_run": "Our DFT code, revPBE+D3 single point with band energies (16 atoms, 108 k-points, bands at 60 k-points): 16 s on 16 vCPUs (AMD EPYC)"}, {"method": "rVV10", "program": "VASP 6.6.1", "values": {"volume": 23.65, "a": 7.145, "c": 7.413}}, {"method": "vdW-DF-cx", "program": "VASP 6.6.1", "values": {"volume": 22.16, "a": 6.998, "c": 7.239}}, {"method": "vdW-DF2", "program": "VASP 6.6.1", "values": {"volume": 25.58, "a": 7.313, "c": 7.654}}, {"method": "vdW-DF3-opt2", "program": "VASP 6.6.1", "values": {"volume": 22.53, "a": 7.032, "c": 7.291}}], "meta-GGAs": [{"method": "LAK", "program": "VASP 6.6.1", "values": {"volume": 23.87, "a": 7.156, "c": 7.459}}, {"method": "MS2", "program": "VASP 6.6.1", "values": {"volume": 22.09, "a": 6.988, "c": 7.237}}, {"method": "revTPSS", "program": "VASP 6.6.1", "values": {"volume": 21.93, "a": 6.984, "c": 7.193}}, {"method": "r²SCAN", "program": "our DFT code", "values": {"volume": 22.5, "a": 7.023, "c": 7.298}, "vCPU_hours": 0.18, "longest_run": "Our DFT code, r²SCAN relaxation (16 atoms, 48 k-points, 4 steps): 18 s on 4 vCPUs (AMD EPYC)"}, {"method": "r²SCAN", "program": "VASP 6.6.1", "values": {"volume": 22.5, "a": 7.021, "c": 7.301}}, {"method": "r²SCAN", "program": "ABINIT 10.8.3", "values": {"volume": 22.52, "a": 7.025, "c": 7.303}}, {"method": "r²SCAN+D3", "program": "our DFT code", "values": {"volume": 22.17, "a": 6.996, "c": 7.248}, "vCPU_hours": 0.21, "longest_run": "Our DFT code, r²SCAN+D3 single point (16 atoms, 128 k-points): 17 s on 4 vCPUs (AMD EPYC)"}, {"method": "r²SCAN+D4", "program": "our DFT code", "values": {"volume": 22.29, "a": 7.006, "c": 7.267}, "vCPU_hours": 0.23, "longest_run": "Our DFT code, r²SCAN+D4 single point with band energies (16 atoms, 108 k-points, bands at 60 k-points): 20 s on 16 vCPUs (Intel Xeon)"}, {"method": "r²SCAN+rVV10", "program": "our DFT code", "values": {"volume": 22.19, "a": 6.998, "c": 7.251}, "vCPU_hours": 0.23, "longest_run": "Our DFT code, r²SCAN+rVV10 single point with band energies (16 atoms, 108 k-points, bands at 60 k-points): 59 s on 4 vCPUs (Intel Xeon Platinum 8488C)"}, {"method": "SCAN", "program": "VASP 6.6.1", "values": {"volume": 22.17, "a": 6.985, "c": 7.272}}], "hybrid functionals": [{"method": "B3LYP", "program": "our DFT code", "values": {"volume": 23.52, "a": 7.111, "c": 7.442}, "vCPU_hours": 2.2, "longest_run": "Our DFT code, B3LYP single point (16 atoms, 3×3×3 k-mesh, spin-polarised): 2.6 min on 16 vCPUs (AMD EPYC)"}, {"method": "HSE06", "program": "our DFT code", "values": {"volume": 22.31, "a": 7.008, "c": 7.269}, "vCPU_hours": 1.7, "longest_run": "Our DFT code, HSE06 single point (16 atoms, 3×3×3 k-mesh, spin-polarised): 1.8 min on 16 vCPUs (AMD EPYC)"}, {"method": "HSE06", "program": "VASP 6.6.1", "values": {"volume": 22.3, "a": 7.007, "c": 7.265}}, {"method": "HSE06+D3", "program": "our DFT code", "values": {"volume": 21.37, "a": 6.927, "c": 7.125}, "vCPU_hours": 2.7, "longest_run": "Our DFT code, HSE06+D3 single point (16 atoms, 32 k-points, spin-polarised): 4.3 min on 16 vCPUs (AMD EPYC)"}, {"method": "HSEsol", "program": "our DFT code", "values": {"volume": 21.67, "a": 6.943, "c": 7.191}, "vCPU_hours": 4.1, "longest_run": "Our DFT code, HSEsol relaxation (16 atoms, 3×3×3 k-mesh, 6 steps): 5.3 min on 16 vCPUs (AMD EPYC)"}, {"method": "PBE0", "program": "our DFT code", "values": {"volume": 22.29, "a": 7.005, "c": 7.266}, "vCPU_hours": 2.3, "longest_run": "Our DFT code, PBE0 single point (16 atoms, 3×3×3 k-mesh, spin-polarised): 3.6 min on 16 vCPUs (AMD EPYC)"}, {"method": "r²SCAN0", "program": "our DFT code", "values": {"volume": 21.99, "a": 6.973, "c": 7.236}, "vCPU_hours": 3.2, "longest_run": "Our DFT code, r²SCAN0 single point (16 atoms, 3×3×3 k-mesh, spin-polarised): 3.9 min on 16 vCPUs (Intel Xeon)"}, {"method": "r²SCANh", "program": "our DFT code", "values": {"volume": 22.28, "a": 7.002, "c": 7.27}, "vCPU_hours": 2.3, "longest_run": "Our DFT code, r²SCANh single point (16 atoms, 3×3×3 k-mesh, spin-polarised): 4.0 min on 16 vCPUs (AMD EPYC)"}]}, "without_a_value": [{"methods": ["r²SCAN-L in VASP"], "why": "Our set-up doesn't run it."}, {"methods": ["OFR2 in VASP"], "why": "Our set-up doesn't run it."}]}